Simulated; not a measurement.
{"formula": "CaBiFeO5", "space_group": "P2_1/c", "property": "refractive index and optical absorption", "method": {"name": "r²SCAN+U by independent particles, moved to HSE06's gap, without excitons, local fields, phonons or spin–orbit coupling", "program": "dft", "known_error": "We have no test on magnets, and in our tests on 54 other crystals with direct gaps over 1.2 eV, it missed the refractive index measured below the gap by 3% on average."}, "notes": ["In a magnet one shift for all transitions is crude, and those within an ion's own shell, which colour many such crystals, are missing. If p, d or f levels of Bi form a band edge, spin–orbit coupling mixes them, which can brighten a weak or forbidden transition, though not one that parity forbids, and can shrink the spread between polarisations.", "The onsets share the error of HSE06's gap. In our tests on 44 magnetic insulators of 3d metals, HSE06 missed the measured gap, mostly an edge of absorption, by 0.7 eV on average, and was usually too wide.", "The remaining notes are on the crystal's structure and ground state.", "In our tests on oxides, the gap in r²SCAN with a U missed measured ones by 0.5 eV on average, and was about as often too wide as too narrow.", "r²SCAN+U can choose the wrong magnetic order, or give one to a crystal that really has none."], "values": {"refractive_index_at_long_wavelengths": 2.0, "electronic_permittivity": 4.0, "refractive_index_at_589_nm": 2.11, "refractive_index_at_589_nm_by_polarisation": {"nearly perpendicular to the bc plane": 2.01, "at 4° from c": 2.09, "along b": 2.23}, "birefringence_at_long_wavelengths": 0.169, "birefringence_at_589_nm": 0.22, "abbe_number": null, "onset_of_direct_absorption_at_1_per_μm_eV": 2.68, "onset_above_band_gap_eV": 0.46, "onset_of_direct_absorption_at_10_per_μm_eV": 3.51, "direct_absorption_at_589_nm_per_μm": 0, "efficiency_of_an_ideal_solar_cell_0.5_μm_thick_by_direct_absorption_percent": 9.1}, "structure": {"cell": {"a": 5.834, "b": 10.418, "c": 8.444, "beta": 106.97}, "sites": [["Ca", "4e", 0.0298, 0.0985, 0.178], ["Bi", "4e", 0.4855, 0.0986, 0.8436], ["Fe", "4e", 0.3883, 0.6181, 0.0605], ["O", "4e", 0.2284, 0.5207, 0.1863], ["O", "4e", 0.2283, 0.7191, 0.5247], ["O", "4e", 0.2858, 0.0449, 0.0136], ["O", "4e", 0.3341, 0.222, 0.3147], ["O", "4e", 0.3492, 0.5469, 0.8448]], "relaxed_in": "r²SCAN+U (U = 2.5 eV on Fe)", "starting_structure": "a calculated one from the Materials Project"}, "ground_state": {"method": "r²SCAN+U", "program": "dft", "energy_above_hull_meV_per_atom": 91, "magnetic_order": "antiferromagnetic"}, "notes_on_the_results": {"notes": ["Every transition is moved up by 0.97 eV, which makes the least direct gap 2.27 eV, as in HSE06. The band gap in HSE06 is 2.23 eV, and without phonons nothing is absorbed between the two.", "The transition across r²SCAN+U's least direct gap, at Γ, is forbidden or nearly so: its Kane energy 2|p|²/m is under 0.01 eV. No transition at that point up to 3.0 eV higher has a mean Kane energy of 1 eV.", "Direct absorption that is under 1 per μm, but can still matter in a thick piece, begins at the least direct gap of 2.27 eV.", "Some polarisation reaches 1 per μm at 2.57 eV, and at 2.84 eV all of them do, a spread of 0.27 eV. The first polarisation lies at 4° from c and the last at 32° from a, 71° apart.", "Up to 9 eV, the mean ε₂, smoothed by 0.1 eV, has peaks of 2.6 at 4.2 eV, 3.0 at 5.7 eV and 4.2 at 6.9 eV.", "The mean index rises by 0.1199 from 656 to 486 nm, for an Abbe number of 9.2, which doesn't count, since the crystal absorbs at or near those wavelengths.", "Sunlight (AM1.5G) offers 10.2 mA/cm² above the band gap of 2.23 eV, of which a film 500 nm thick on a mirror, with no reflection at its front, absorbs 5.2. With only the radiative loss of a perfect absorber with that gap, a film's efficiency would be 9.1%."]}, "run_times": {"this_property": ["HSE06 single point with band energies (32 atoms, 20 k-points, bands at 6 k-points, spin-polarised): 78 s on 16 vCPUs (AMD EPYC).", "r²SCAN+U single point with independent-particle optics (32 atoms, 90 k-points, 284 bands, k·p interpolation between the k-points, spin-polarised): 3.8 min on 16 vCPUs (AMD EPYC).", "r²SCAN+U single point with independent-particle optics (32 atoms, 90 k-points, 1 k-point for the optics, 82 empty bands, spin-polarised): 1.9 min on 16 vCPUs (AMD EPYC).", "Together these used 1.9 vCPU-hours."]}}